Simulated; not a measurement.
{"formula": "LaNb3O9", "space_group": "P2_1/m", "property": "infrared spectrum", "method": {"name": "r²SCAN, from the harmonic vibrations at Γ and the Born charges", "program": "dft", "known_error": "In our tests of r²SCAN on 200 measured infrared and Raman lines of 41 crystals, half of the frequencies were within 1.6% and nine in ten within 7%, soft ones worst, but no intensity was compared with a measurement."}, "notes": ["By symmetry, the optical modes are 20Ag + 16Bg, seen in Raman spectra alone; and 18Au + 21Bu, seen in infrared spectra alone.", "Only a few kinds of bond are examined in naming a mode's motion, so it may also stretch others.", "The lines are at their harmonic, transverse frequencies, and a negative one is imaginary. Stability away from Γ wasn't calculated. Intensities are areas, averaged over directions and for a mole of the formula as it's written. A relative one has the largest as 100, and is null where symmetry forbids the line. Brackets give the direction of the field that is absorbed. Only the main shares of the kinetic energy are given.", "The remaining notes are on the crystal's structure and ground state.", "In a wide-gap oxide of Ti, V, Nb, Ta, Mo or W, the gap in r²SCAN is typically 0 to 15% below the measured edge of absorption, by our tests."], "caution": "Some of these results are doubtful; see the notes after them.", "values": {"infrared_active_lines": 39, "strongest_line_cm-1": null, "as_calculated_for_the_unstable_structure": {"strongest_line_cm-1": null, "its_intensity_km_per_mol": null, "total_intensity_km_per_mol": 29236, "highest_polar_longitudinal_frequency_cm-1": 927, "lines": [{"frequency_cm-1": -222, "symmetry": "Au (∥ b)", "relative_intensity": 100, "raman_active": false, "kinetic_energy": "Nb 59%, O 40%", "motion": "stretches Nb–O"}, {"frequency_cm-1": 52, "symmetry": "Bg", "relative_intensity": null, "raman_active": true, "kinetic_energy": "Nb 99%"}, {"frequency_cm-1": 63, "symmetry": "Au (∥ b)", "relative_intensity": 40, "raman_active": false, "kinetic_energy": "Nb 76%, O 24%"}, {"frequency_cm-1": 75, "symmetry": "Au (∥ b)", "relative_intensity": 0, "raman_active": false, "kinetic_energy": "Nb 83%"}, {"frequency_cm-1": 83, "symmetry": "Ag", "relative_intensity": null, "raman_active": true, "kinetic_energy": "La 91%"}, {"frequency_cm-1": 105, "symmetry": "Au (∥ b)", "relative_intensity": 2, "raman_active": false, "kinetic_energy": "Nb 83%, O 17%"}, {"frequency_cm-1": 107, "symmetry": "Bu (⊥ b)", "relative_intensity": 13, "raman_active": false, "kinetic_energy": "La 63%, O 24%"}, {"frequency_cm-1": 127, "symmetry": "Ag", "relative_intensity": null, "raman_active": true, "kinetic_energy": "La 90%"}, {"frequency_cm-1": 131, "symmetry": "Bu (⊥ b)", "relative_intensity": 25, "raman_active": false, "kinetic_energy": "La 33%, O 33%, Nb 33%"}, {"frequency_cm-1": 131, "symmetry": "Au (∥ b)", "relative_intensity": 2, "raman_active": false, "kinetic_energy": "La 65%, Nb 21%"}, {"frequency_cm-1": 151, "symmetry": "Bg", "relative_intensity": null, "raman_active": true, "kinetic_energy": "La 50%, Nb 28%, O 22%"}, {"frequency_cm-1": 154, "symmetry": "Ag", "relative_intensity": null, "raman_active": true, "kinetic_energy": "O 64%, Nb 28%"}, {"frequency_cm-1": 156, "symmetry": "Bu (⊥ b)", "relative_intensity": 24, "raman_active": false, "kinetic_energy": "O 62%, Nb 32%"}, {"frequency_cm-1": 165, "symmetry": "Bu (⊥ b)", "relative_intensity": 28, "raman_active": false, "kinetic_energy": "O 46%, Nb 27%, La 27%"}, {"frequency_cm-1": 177, "symmetry": "Au (∥ b)", "relative_intensity": 1, "raman_active": false, "kinetic_energy": "O 63%, Nb 37%"}, {"frequency_cm-1": 177, "symmetry": "Ag", "relative_intensity": null, "raman_active": true, "kinetic_energy": "O 80%, Nb 19%"}, {"frequency_cm-1": 184, "symmetry": "Bu (⊥ b)", "relative_intensity": 18, "raman_active": false, "kinetic_energy": "O 58%, Nb 39%"}, {"frequency_cm-1": 189, "symmetry": "Bg", "relative_intensity": null, "raman_active": true, "kinetic_energy": "Nb 52%, La 33%"}, {"frequency_cm-1": 190, "symmetry": "Bu (⊥ b)", "relative_intensity": 11, "raman_active": false, "kinetic_energy": "O 61%, Nb 31%"}, {"frequency_cm-1": 206, "symmetry": "Ag", "relative_intensity": null, "raman_active": true, "kinetic_energy": "O 68%, Nb 29%"}, {"frequency_cm-1": 213, "symmetry": "Bg", "relative_intensity": null, "raman_active": true, "kinetic_energy": "O 64%, Nb 24%"}, {"frequency_cm-1": 214, "symmetry": "Ag", "relative_intensity": null, "raman_active": true, "kinetic_energy": "O 65%, Nb 33%"}, {"frequency_cm-1": 217, "symmetry": "Au (∥ b)", "relative_intensity": 3, "raman_active": false, "kinetic_energy": "O 67%, Nb 33%"}, {"frequency_cm-1": 221, "symmetry": "Bu (⊥ b)", "relative_intensity": 7, "raman_active": false, "kinetic_energy": "O 92%"}, {"frequency_cm-1": 237, "symmetry": "Au (∥ b)", "relative_intensity": 5, "raman_active": false, "kinetic_energy": "O 65%, Nb 33%"}, {"frequency_cm-1": 240, "symmetry": "Bu (⊥ b)", "relative_intensity": 19, "raman_active": false, "kinetic_energy": "O 92%"}, {"frequency_cm-1": 263, "symmetry": "Bg", "relative_intensity": null, "raman_active": true, "kinetic_energy": "O 84%, Nb 16%"}, {"frequency_cm-1": 267, "symmetry": "Ag", "relative_intensity": null, "raman_active": true, "kinetic_energy": "O 73%, Nb 24%"}, {"frequency_cm-1": 269, "symmetry": "Bu (⊥ b)", "relative_intensity": 0, "raman_active": false, "kinetic_energy": "Nb 56%, O 43%"}, {"frequency_cm-1": 275, "symmetry": "Bg", "relative_intensity": null, "raman_active": true, "kinetic_energy": "O 66%, Nb 31%"}, {"frequency_cm-1": 275, "symmetry": "Ag", "relative_intensity": null, "raman_active": true, "kinetic_energy": "O 76%, Nb 23%"}, {"frequency_cm-1": 293, "symmetry": "Au (∥ b)", "relative_intensity": 10, "raman_active": false, "kinetic_energy": "O 92%"}, {"frequency_cm-1": 296, "symmetry": "Ag", "relative_intensity": null, "raman_active": true, "kinetic_energy": "O 98%"}, {"frequency_cm-1": 309, "symmetry": "Bu (⊥ b)", "relative_intensity": 12, "raman_active": false, "kinetic_energy": "O 94%"}, {"frequency_cm-1": 316, "symmetry": "Bu (⊥ b)", "relative_intensity": 0, "raman_active": false, "kinetic_energy": "O 84%, Nb 15%"}, {"frequency_cm-1": 322, "symmetry": "Au (∥ b)", "relative_intensity": 5, "raman_active": false, "kinetic_energy": "O 77%, Nb 23%"}, {"frequency_cm-1": 334, "symmetry": "Ag", "relative_intensity": null, "raman_active": true, "kinetic_energy": "O 88%"}, {"frequency_cm-1": 336, "symmetry": "Bu (⊥ b)", "relative_intensity": 0, "raman_active": false, "kinetic_energy": "O 80%, Nb 19%"}, {"frequency_cm-1": 341, "symmetry": "Bg", "relative_intensity": null, "raman_active": true, "kinetic_energy": "O 87%"}, {"frequency_cm-1": 351, "symmetry": "Bu (⊥ b)", "relative_intensity": 23, "raman_active": false, "kinetic_energy": "O 70%, Nb 29%"}, {"frequency_cm-1": 351, "symmetry": "Ag", "relative_intensity": null, "raman_active": true, "kinetic_energy": "O 81%, Nb 19%"}, {"frequency_cm-1": 353, "symmetry": "Au (∥ b)", "relative_intensity": 9, "raman_active": false, "kinetic_energy": "O 62%, Nb 38%", "motion": "stretches Nb–O"}, {"frequency_cm-1": 357, "symmetry": "Au (∥ b)", "relative_intensity": 0, "raman_active": false, "kinetic_energy": "O 82%, Nb 18%"}, {"frequency_cm-1": 358, "symmetry": "Bg", "relative_intensity": null, "raman_active": true, "kinetic_energy": "O 84%, Nb 16%"}, {"frequency_cm-1": 374, "symmetry": "Bu (⊥ b)", "relative_intensity": 8, "raman_active": false, "kinetic_energy": "O 69%, Nb 30%"}, {"frequency_cm-1": 379, "symmetry": "Ag", "relative_intensity": null, "raman_active": true, "kinetic_energy": "O 62%, Nb 38%"}, {"frequency_cm-1": 383, "symmetry": "Ag", "relative_intensity": null, "raman_active": true, "kinetic_energy": "O 84%, Nb 16%"}, {"frequency_cm-1": 397, "symmetry": "Ag", "relative_intensity": null, "raman_active": true, "kinetic_energy": "O 89%"}, {"frequency_cm-1": 398, "symmetry": "Bg", "relative_intensity": null, "raman_active": true, "kinetic_energy": "O 94%"}, {"frequency_cm-1": 400, "symmetry": "Au (∥ b)", "relative_intensity": 12, "raman_active": false, "kinetic_energy": "O 98%", "motion": "stretches Nb–O"}, {"frequency_cm-1": 410, "symmetry": "Bu (⊥ b)", "relative_intensity": 11, "raman_active": false, "kinetic_energy": "O 71%, Nb 28%"}, {"frequency_cm-1": 423, "symmetry": "Bg", "relative_intensity": null, "raman_active": true, "kinetic_energy": "O 98%"}, {"frequency_cm-1": 434, "symmetry": "Bu (⊥ b)", "relative_intensity": 4, "raman_active": false, "kinetic_energy": "O 78%, Nb 22%"}, {"frequency_cm-1": 436, "symmetry": "Ag", "relative_intensity": null, "raman_active": true, "kinetic_energy": "O 91%"}, {"frequency_cm-1": 452, "symmetry": "Ag", "relative_intensity": null, "raman_active": true, "kinetic_energy": "O 98%"}, {"frequency_cm-1": 463, "symmetry": "Au (∥ b)", "relative_intensity": 2, "raman_active": false, "kinetic_energy": "O 79%, Nb 21%", "motion": "stretches Nb–O"}, {"frequency_cm-1": 463, "symmetry": "Bu (⊥ b)", "relative_intensity": 10, "raman_active": false, "kinetic_energy": "O 60%, Nb 40%"}, {"frequency_cm-1": 466, "symmetry": "Ag", "relative_intensity": null, "raman_active": true, "kinetic_energy": "O 92%"}, {"frequency_cm-1": 471, "symmetry": "Bu (⊥ b)", "relative_intensity": 15, "raman_active": false, "kinetic_energy": "O 71%, Nb 28%"}, {"frequency_cm-1": 489, "symmetry": "Bg", "relative_intensity": null, "raman_active": true, "kinetic_energy": "O 100%", "motion": "stretches Nb–O"}, {"frequency_cm-1": 522, "symmetry": "Au (∥ b)", "relative_intensity": 0, "raman_active": false, "kinetic_energy": "O 98%", "motion": "stretches Nb–O"}, {"frequency_cm-1": 530, "symmetry": "Au (∥ b)", "relative_intensity": 31, "raman_active": false, "kinetic_energy": "O 100%", "motion": "stretches Nb–O"}, {"frequency_cm-1": 535, "symmetry": "Bg", "relative_intensity": null, "raman_active": true, "kinetic_energy": "O 99%", "motion": "stretches Nb–O"}, {"frequency_cm-1": 549, "symmetry": "Bu (⊥ b)", "relative_intensity": 11, "raman_active": false, "kinetic_energy": "O 80%, Nb 20%"}, {"frequency_cm-1": 558, "symmetry": "Bg", "relative_intensity": null, "raman_active": true, "kinetic_energy": "O 98%", "motion": "stretches Nb–O"}, {"frequency_cm-1": 593, "symmetry": "Bu (⊥ b)", "relative_intensity": 37, "raman_active": false, "kinetic_energy": "O 85%", "motion": "stretches Nb–O"}, {"frequency_cm-1": 599, "symmetry": "Ag", "relative_intensity": null, "raman_active": true, "kinetic_energy": "O 96%", "motion": "stretches Nb–O"}, {"frequency_cm-1": 629, "symmetry": "Au (∥ b)", "relative_intensity": 0, "raman_active": false, "kinetic_energy": "O 86%", "motion": "stretches Nb–O"}, {"frequency_cm-1": 631, "symmetry": "Bg", "relative_intensity": null, "raman_active": true, "kinetic_energy": "O 92%", "motion": "stretches Nb–O"}, {"frequency_cm-1": 634, "symmetry": "Ag", "relative_intensity": null, "raman_active": true, "kinetic_energy": "O 95%", "motion": "stretches Nb–O"}, {"frequency_cm-1": 792, "symmetry": "Bu (⊥ b)", "relative_intensity": 34, "raman_active": false, "kinetic_energy": "O 97%", "motion": "stretches Nb–O"}, {"frequency_cm-1": 836, "symmetry": "Bg", "relative_intensity": null, "raman_active": true, "kinetic_energy": "O 100%", "motion": "stretches Nb–O"}, {"frequency_cm-1": 845, "symmetry": "Au (∥ b)", "relative_intensity": 0, "raman_active": false, "kinetic_energy": "O 99%", "motion": "stretches Nb–O"}, {"frequency_cm-1": 910, "symmetry": "Ag", "relative_intensity": null, "raman_active": true, "kinetic_energy": "O 94%", "motion": "stretches Nb–O"}, {"frequency_cm-1": 927, "symmetry": "Bg", "relative_intensity": null, "raman_active": true, "kinetic_energy": "O 98%", "motion": "stretches Nb–O"}]}}, "structure": {"cell": {"a": 5.479, "b": 7.592, "c": 8.216, "beta": 91.99}, "sites": [["La", "2e", 0.033, 0.25, 0.4358], ["Nb", "2a", 0, 0, 0], ["Nb", "4f", 0.4774, 0.0079, 0.7014], ["O", "2e", 0.08, 0.25, 0.9868], ["O", "2e", 0.3599, 0.25, 0.6636], ["O", "2e", 0.4487, 0.25, 0.3105], ["O", "4f", 0.157, 0.5511, 0.7879], ["O", "4f", 0.2692, 0.5357, 0.4658], ["O", "4f", 0.3156, 0.5468, 0.1219]], "relaxed_in": "r²SCAN", "starting_structure": "a calculated one from the Alexandria database"}, "ground_state": {"method": "r²SCAN", "program": "dft", "energy_above_hull_meV_per_atom": 0, "magnetic_order": "none"}, "notes_on_the_results": {"notes": ["The mode at 222i cm⁻¹ would give the strongest line if its frequency were real. No line or strength counts as a value, since the structure is unstable.", "The Born charges, as means over directions and each element's atoms, are 4.46 for La, 7.77 for Nb and −3.08 for O. A line's dipole needn't follow from the mean Born charges, since their principal values run from 3.67 to 5.36 for La, from 6.47 to 10.35 for Nb and from −8.01 to −1.05 for O.", "An imaginary frequency means that in r²SCAN the crystal would distort along that vibration. Moving the atoms along the vibration at 222i cm⁻¹ would lower the space group to P2_1."]}, "run_times": {"this_property": ["r²SCAN DFPT Γ-point phonons, permittivity and Born charges with their ground state (26 atoms, 24 k-points, further k-points of its own for the field's response): 93 s on 16 vCPUs (AMD EPYC)."]}}